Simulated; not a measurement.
{"formula": "CsAuI3", "space_group": "I4/mmm", "property": "lattice thermal conductivity", "of": {"temperature_K": 300}, "method": {"name": "the phonons' Boltzmann equation with three-phonon, four-phonon and isotope scattering, and wave-like tunnelling between branches, on forces from r²SCAN+rVV10", "program": "The DFT code, phono3py 4.13 and FourPhonon 1.3, with our own scripts for the force constants", "known_error": "In our tests near 300 K, some in PBEsol, crystals that were too anharmonic for this method or had imaginary modes came out at 0.3 to 4 times the measured value."}, "notes": ["An element's sites are numbered in the order in which the structure lists them.", "Wavevectors q are in the reciprocal axes of the conventional cell.", "The values leave out spin–orbit coupling."], "caution": "Some of these results are doubtful; see the notes after them.", "structure": {"cell": {"a": 8.216, "c": 11.992}, "sites": [["Cs", "4d", 0, 0.5, 0.25], ["Au", "2a", 0, 0, 0], ["Au", "2b", 0, 0, 0.5], ["I", "4e", 0, 0, 0.2183], ["I", "8h", 0.2689, 0.2689, 0]], "relaxed_in": "r²SCAN+rVV10", "starting_structure": "a measured one from the Crystallography Open Database"}, "values": {"conductivity_W_per_m_K": null}, "ground_state": {"method": "r²SCAN+rVV10", "program": "dft", "energy_above_hull_meV_per_atom": 0, "magnetic_order": "none"}, "notes_on_the_results": {"notes": ["The conductivity isn't settled, since at 300 K the calculated widths of its phonons are on average 11.0% of their frequencies, and we trust this perturbation theory only up to 8%. Without four-phonon scattering, whose calculated rates are unsure once they are so high, the mean width would be 5.1%. The fitted force constants give no imaginary phonon.", "The solution itself came to 0.21 W/(m K), as a mean over directions. That and the figures below may be far off, and count as no values. In our tests, crystals that were too anharmonic mostly came out at 0.4 to 0.9 times their measured conductivities, but CuI at 4 times. The force constants were fitted to the forces in 82 randomly displaced supercells, with Born charges found by perturbation theory with r²SCAN.", "By direction, the solution came to 0.23 W/(m K) in the plane of a and b, and 0.18 along c.", "The heat capacity is 1.01 MJ/(m³ K). In displacements as large as classical thermal motion's, the cubic forces are 24% of the harmonic ones. The strongest bonds set that figure, which says little of a loosely held atom. Over all the modes, most of which carry little heat, the phonons' widths are on average 11.0% of their frequencies, and would be 5.1% without four-phonon scattering. Four-phonon collisions make 27% of the scattering of those that carry the heat.", "Half of the heat is carried by phonons below 20 cm⁻¹, and nine tenths below 107, in a spectrum that reaches 193 and whose widest gap runs from 155 to 172. Half is carried by free paths of over 3.5 nm, in modes that hold 1.5% of the heat capacity. Half is carried by phonons that are faster than 1.2 km/s, and half by those that live longer than 3.0 ps. These medians follow whichever modes still carry the heat, so more scattering can raise them.", "By frequency, in steps of 20 cm⁻¹ from zero, the shares of the heat are 52, 28, 6, 1, 1, 5 and 5%, with 3% above 140. By branch, counted from the lowest at each wavevector, the first 6 carry 20, 28, 20, 1, 4 and 3%, and the other 24 together 24%.", "These are the 8 modes with the largest shares of the heat on this mesh of 810 wavevectors, each with its number of equivalent wavevectors, its frequency, speed and lifetime, and their joint share: branch 3 at q = (1/9, 0, 0), ×4, 10 cm⁻¹, 2.2 km/s, 15 ps, 4.4%; branch 2 at q = (1/9, 0, 0), ×4, 6 cm⁻¹, 1.4 km/s, 31 ps, 3.5%; branch 3 at q = (1/9, 1/9, 0), ×4, 15 cm⁻¹, 2.4 km/s, 11 ps, 3.2%; branch 3 at q = (1/9, 0, 1/5), ×8, 14 cm⁻¹, 2.1 km/s, 6.2 ps, 3.1%; branch 2 at q = (1/9, 0, 1/5), ×8, 10 cm⁻¹, 1.7 km/s, 9.4 ps, 3.0%; branch 3 at q = (0, 0, 1/5), ×2, 13 cm⁻¹, 2.4 km/s, 12 ps, 2.5%; branch 3 at q = (1/9, 1/9, 1/5), ×8, 17 cm⁻¹, 2.1 km/s, 5.8 ps, 2.5%; branch 2 at q = (2/9, 1/9, 1/5), ×16, 15 cm⁻¹, 1.6 km/s, 4.8 ps, 2.0%. The modes nearest Γ also stand for the longer waves that the mesh misses, so their shares, and those of the lowest frequencies, depend on the mesh. The four-phonon rates are sampled at random, so the lifetime and share of a mode that is scattered mostly that way can be far off.", "It would be 37% higher without four-phonon scattering, the same with one isotope of each element, and the same by relaxation times. Tunnelling between modes gives 31% of it, or 0.07 W/(m K), which is left out of the shares of the heat above. Our own correction for the longest sound waves, which phono3py's mesh samples poorly, gives 7% of the conductivity. In grains of 100 nm, whose walls scatter every phonon, it is 0.20 W/(m K), or 95% as much. That includes 0.07 W/(m K) of tunnelling, which was calculated again with the walls' scattering added to the modes' widths. Of the heat in those grains, tunnelling aside, half is carried below 20 cm⁻¹ and nine tenths below 110, and the lowest three branches carry 65%. With tunnelling, the conductivity within such a grain is 0.22 W/(m K) along a, 0.22 along b and 0.17 along c. Tunnelling isn't calculated again for the mean values without four-phonon scattering and with one isotope of each element, but is held at 0.07 W/(m K).", "By the fitted force constants, the lowest optical mode at Γ is 24 cm⁻¹, moving the atoms mostly perpendicular to c, with 100% of its kinetic energy on I (100% on I2); and the lowest mode of the waves that double the cell, at the zone-boundary point q = (0, 0, 1), is 19 cm⁻¹, moving the atoms mostly perpendicular to c, with 61% of its kinetic energy on I (42% on I2 and 19% on I1) and 37% on Au (19% on Au1 and 18% on Au2). Under 40 cm⁻¹ the fit can be off by tens of cm⁻¹, and can hide a weak instability. A mode can be low because its atoms are heavy, so these shares needn't show which atom is held most loosely.", "At 300 K its phonons are strongly damped. Heat then also shifts their frequencies, which is left out, and can change the value by a third or more.", "A separate calculation of its harmonic spectrum, by frozen waves, found no imaginary mode at its own wavevectors.", "The remaining notes are on the crystal's structure and ground state.", "Only estimates put some other structures of this formula higher, so one may still be lower. They rest partly on a stored DFT result in the DFT code's r²SCAN, shifted by a fit to the scale of the DFT code's r²SCAN+rVV10, and partly on a structure that a learned potential relaxed, and DFT didn't.", "In our tests on compounds of Rh, Ir, Pd, Pt or Au with oxygen or a halogen, so narrow a gap in r²SCAN+rVV10 was typically 45 to 65% narrower than HSE06's, which may itself be too wide."]}, "run_times": {"this_property": ["Drawing of randomly displaced supercells: 1 s on 4 vCPUs (AMD EPYC).", "r²SCAN+rVV10 single point, 84 runs: from 15 s (30 atoms, 12 k-points) to 70 s (50 atoms, 12 k-points) on 16 vCPUs, summing to 44 min.", "r²SCAN+rVV10 single point, 2 runs (30 atoms, 4 k-points): 22 to 23 s each on 4 vCPUs (AMD EPYC).", "r²SCAN DFPT permittivity and Born charges with their ground state (10 atoms, 5×5×5 k-mesh, 9×9×9 k-mesh for the density and further k-points of its own for the field's response): 91 s on 16 vCPUs (AMD EPYC).", "phono3py and FourPhonon, phonon Boltzmann transport with three-phonon scattering and randomly sampled four-phonon processes, after a fit of force constants to given forces (10 atoms, 810 three-phonon q-points): 2.9 min on 16 vCPUs (AMD EPYC).", "Together these used 13 vCPU-hours."]}}